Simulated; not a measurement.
{"material": "InP/Zn₀.₁₈₇₅Cd₀.₈₁₂₅Se on InP(110)", "family": "junctions between semiconductors of different families", "design": {"substrate": "InP", "face": "110", "first": "InP", "second": "Zn0.1875Cd0.8125Se"}, "junction": "InP/Zn₀.₁₈₇₅Cd₀.₈₁₂₅Se on InP(110)", "substrate": "InP", "face": "110", "method": "VASP. Each layer is strained to the substrate's lattice and relaxed in r²SCAN+rVV10. Its band edges are HSE06's, plus the shift that spin–orbit coupling gives the valence edge in r²SCAN. A superlattice of the two, relaxed in r²SCAN, lines them up. An alloy's conduction edge is the centre of its lowest unfolded valley. Its valence edge comes from the centre of its cell's three top levels, split again by the standard three-band formula, with its parents' calculated splitting under this strain and the cell's own strength of spin–orbit coupling.", "check_against_measurements": {"summary": "Against 14 measured junctions between families, the barrier for holes missed by 0.38 eV on average and by up to 0.75. Ten have germanium or its tin alloy as one side, six of them from one laboratory, and all ten steps came out too large in size. Only two join a III–V to a II–VI, and both came out about 0.2 eV too small. The other two, with silicon and copper chloride, came out 0.6 eV too small, and silicon-rich layers were left out of these rules after that was seen. Ten were measured on (001), where the offset depends on the interface's make-up, and all were calculated on (110). Barriers for electrons missed by 0.34 on average, their changes were no better than predicting none, and the gaps weren't scored.", "properties": {"barrier for holes": {"bar": "missed, with values 0.38 eV off on average against a bar of 0.34, though its error in a change is 0.17 where predicting no change has 0.49", "least_change_taken_as_resolved": "0.65 eV"}}, "failed": {"barrier for electrons": "an error in a change of 0.34 eV, against a bar of 0.17 and 0.33 for predicting no change"}}, "limits": "The atoms are at rest and the interfaces abrupt. Each layer is taken as coherent and uniform, whether or not it could be grown so. This method's gaps are mostly too small, by up to about 0.3 eV in cubic III–V compounds, 0.5 in cubic II–VI ones and 0.9 in ZnO, so it can close a narrow gap that is really open. Real interfaces between families mix and dope each other, which is left out. Against the centre of the top levels in cells of 256 atoms, in r²SCAN without spin–orbit coupling, an alloy's valence edge was mostly within 0.04 eV, but up to 0.12 too low in alloys of very unlike anions, whose highest, partly localised level lay up to 0.18 above it. The small cell also mixes the valleys, so the conduction edge can lie 0.3 eV above the cell's lowest level, and is then uncertain by about 0.1.", "definition": "A barrier is the step in energy that a carrier meets in passing from the first layer into the second, as the mean of the superlattice's two interfaces. For electrons it is the second layer's conduction edge less the first's, and for holes the first layer's valence edge less the second's.", "barriers_eV": {"HSE06": {"electrons": -0.214, "holes": 0.358}, "HSE06 with spin–orbit coupling": {"electrons": -0.214, "holes": 0.29}}, "alignment_as_calculated": "of type II, with electrons in the second layer and holes in the first, whose edges lie 1.17 eV apart, though its smaller barrier is near enough to zero for the method's error to change the type", "first_layer": {"material": "InP", "cell": "four atoms", "unstrained_a_by_Vegards_law_A": 5.885, "mean_strain_in_plane_percent": 0.0, "strain_along_growth_axis_percent": -0.0, "mean_tensile_stress_in_plane_GPa": -0.0, "mean_bond_lengths_A": {"In–P": 2.548}, "band_gap_eV": {"HSE06": 1.411, "HSE06 with spin–orbit coupling": 1.384}, "HSE06_valleys_above_conduction_edge_eV": {"Γ": [0.0], "L": [0.81, 0.81, 0.81, 0.81], "X": [0.97, 0.97, 0.97], "Δ": [1.04, 1.04, 1.04]}, "r2SCAN_splitting_of_top_two_valence_bands_eV": 0.0, "structure_before_relaxing": {"cell_A": [[4.161, 0.0, 0.0], [0.0, 5.885, 0.0], [0.0, 0.0, 4.161]], "symbols": ["In", "P", "In", "P"], "positions_A": [[0.0, 0.0, 1.04], [0.0, 1.471, 3.121], [2.081, 2.942, 3.121], [2.081, 4.414, 1.04]]}, "structure_after_relaxing": {"cell_A": [[4.161, 0.0, 0.0], [0.0, 5.885, 0.0], [0.0, 0.0, 4.161]], "symbols": ["In", "P", "In", "P"], "positions_A": [[0.0, 0.0, 1.04], [0.0, 1.471, 3.121], [2.081, 2.942, 3.121], [2.081, 4.414, 1.04]]}}, "second_layer": {"material": "Zn0.1875Cd0.8125Se", "cell": "one special quasirandom structure of 32 atoms", "unstrained_a_by_Vegards_law_A": 6.028, "mean_strain_in_plane_percent": -2.37, "strain_along_growth_axis_percent": 2.46, "mean_tensile_stress_in_plane_GPa": -1.8, "mean_bond_lengths_A": {"Cd–Se": 2.627, "Zn–Se": 2.453}, "band_gap_eV": {"HSE06": 1.555, "HSE06 with spin–orbit coupling": 1.46}, "HSE06_valleys_above_conduction_edge_eV": {"Γ": [0.0], "L": [1.92, 1.92, 1.58, 1.58], "X": [2.27, 2.27, 1.97], "Δ": [2.38, 2.38, 2.09]}, "splitting_of_top_two_valence_bands_from_its_parents_under_this_strain_eV": 0.12, "small_cells_own_highest_level_above_the_valence_edge_eV": 0.001, "structure_before_relaxing": {"cell_A": [[8.323, 0.0, 0.0], [0.0, 11.77, 0.0], [0.0, 0.0, 8.649]], "symbols": ["Zn", "Se", "Cd", "Se", "Cd", "Se", "Cd", "Se", "Zn", "Se", "Cd", "Se", "Cd", "Se", "Cd", "Se", "Cd", "Se", "Cd", "Se", "Cd", "Se", "Cd", "Se", "Zn", "Se", "Cd", "Se", "Cd", "Se", "Cd", "Se"], "positions_A": [[0.0, 0.0, 1.081], [0.0, 1.471, 3.243], [2.081, 2.942, 3.243], [2.081, 4.414, 1.081], [0.0, 0.0, 5.405], [0.0, 1.471, 7.568], [2.081, 2.942, 7.568], [2.081, 4.414, 5.405], [0.0, 5.885, 1.081], [0.0, 7.356, 3.243], [2.081, 8.828, 3.243], [2.081, 10.299, 1.081], [0.0, 5.885, 5.405], [0.0, 7.356, 7.568], [2.081, 8.828, 7.568], [2.081, 10.299, 5.405], [4.161, 0.0, 1.081], [4.161, 1.471, 3.243], [6.242, 2.942, 3.243], [6.242, 4.414, 1.081], [4.161, 0.0, 5.405], [4.161, 1.471, 7.568], [6.242, 2.942, 7.568], [6.242, 4.414, 5.405], [4.161, 5.885, 1.081], [4.161, 7.356, 3.243], [6.242, 8.828, 3.243], [6.242, 10.299, 1.081], [4.161, 5.885, 5.405], [4.161, 7.356, 7.568], [6.242, 8.828, 7.568], [6.242, 10.299, 5.405]]}, "structure_after_relaxing": {"cell_A": [[8.323, 0.0, 0.0], [0.0, 11.77, 0.0], [0.0, 0.0, 8.734]], "symbols": ["Zn", "Se", "Cd", "Se", "Cd", "Se", "Cd", "Se", "Zn", "Se", "Cd", "Se", "Cd", "Se", "Cd", "Se", "Cd", "Se", "Cd", "Se", "Cd", "Se", "Cd", "Se", "Zn", "Se", "Cd", "Se", "Cd", "Se", "Cd", "Se"], "positions_A": [[0.0, 0.021, 1.09], [0.0, 1.362, 3.148], [2.043, 3.012, 3.205], [2.081, 4.58, 1.092], [-0.0, 0.044, 5.458], [-0.0, 1.363, 7.768], [2.044, 3.012, 7.713], [2.07, 4.358, 5.459], [-0.0, 5.893, 1.092], [-0.0, 7.219, 3.15], [2.066, 8.826, 3.211], [1.976, 10.372, 1.092], [-0.0, 5.947, 5.459], [-0.0, 7.219, 7.768], [2.066, 8.827, 7.707], [2.075, 10.196, 5.459], [4.161, 0.043, 1.093], [4.161, 1.477, 3.277], [6.279, 3.012, 3.205], [6.242, 4.58, 1.092], [4.161, 0.019, 5.46], [4.161, 1.477, 7.642], [6.279, 3.012, 7.713], [6.252, 4.358, 5.459], [4.161, 5.901, 1.091], [4.161, 7.246, 3.147], [6.257, 8.826, 3.211], [6.347, 10.372, 1.092], [4.161, 5.939, 5.458], [4.161, 7.246, 7.77], [6.256, 8.827, 7.707], [6.247, 10.196, 5.459]]}}, "superlattice_before_relaxing": {"cell_A": [[8.323, 0.0, 0.0], [0.0, 11.77, 0.0], [0.0, 0.0, 34.114]], "symbols": ["In", "P", "In", "P", "In", "P", "In", "P", "In", "P", "In", "P", "In", "P", "In", "P", "In", "P", "In", "P", "In", "P", "In", "P", "In", "P", "In", "P", "In", "P", "In", "P", "In", "P", "In", "P", "In", "P", "In", "P", "In", "P", "In", "P", "In", "P", "In", "P", "In", "P", "In", "P", "In", "P", "In", "P", "In", "P", "In", "P", "In", "P", "In", "P", "Zn", "Se", "Cd", "Se", "Cd", "Se", "Cd", "Se", "Zn", "Se", "Cd", "Se", "Cd", "Se", "Cd", "Se", "Cd", "Se", "Cd", "Se", "Cd", "Se", "Cd", "Se", "Zn", "Se", "Cd", "Se", "Cd", "Se", "Cd", "Se", "Zn", "Se", "Cd", "Se", "Cd", "Se", "Cd", "Se", "Zn", "Se", "Cd", "Se", "Cd", "Se", "Cd", "Se", "Cd", "Se", "Cd", "Se", "Cd", "Se", "Cd", "Se", "Zn", "Se", "Cd", "Se", "Cd", "Se", "Cd", "Se"], "positions_A": [[0.0, 0.0, 1.04], [0.0, 1.471, 3.121], [2.081, 2.942, 3.121], [2.081, 4.414, 1.04], [0.0, 0.0, 5.202], [0.0, 1.471, 7.282], [2.081, 2.942, 7.282], [2.081, 4.414, 5.202], [0.0, 0.0, 9.363], [0.0, 1.471, 11.444], [2.081, 2.942, 11.444], [2.081, 4.414, 9.363], [0.0, 0.0, 13.524], [0.0, 1.471, 15.605], [2.081, 2.942, 15.605], [2.081, 4.414, 13.524], [0.0, 5.885, 1.04], [0.0, 7.356, 3.121], [2.081, 8.828, 3.121], [2.081, 10.299, 1.04], [0.0, 5.885, 5.202], [0.0, 7.356, 7.282], [2.081, 8.828, 7.282], [2.081, 10.299, 5.202], [0.0, 5.885, 9.363], [0.0, 7.356, 11.444], [2.081, 8.828, 11.444], [2.081, 10.299, 9.363], [0.0, 5.885, 13.524], [0.0, 7.356, 15.605], [2.081, 8.828, 15.605], [2.081, 10.299, 13.524], [4.161, 0.0, 1.04], [4.161, 1.471, 3.121], [6.242, 2.942, 3.121], [6.242, 4.414, 1.04], [4.161, 0.0, 5.202], [4.161, 1.471, 7.282], [6.242, 2.942, 7.282], [6.242, 4.414, 5.202], [4.161, 0.0, 9.363], [4.161, 1.471, 11.444], [6.242, 2.942, 11.444], [6.242, 4.414, 9.363], [4.161, 0.0, 13.524], [4.161, 1.471, 15.605], [6.242, 2.942, 15.605], [6.242, 4.414, 13.524], [4.161, 5.885, 1.04], [4.161, 7.356, 3.121], [6.242, 8.828, 3.121], [6.242, 10.299, 1.04], [4.161, 5.885, 5.202], [4.161, 7.356, 7.282], [6.242, 8.828, 7.282], [6.242, 10.299, 5.202], [4.161, 5.885, 9.363], [4.161, 7.356, 11.444], [6.242, 8.828, 11.444], [6.242, 10.299, 9.363], [4.161, 5.885, 13.524], [4.161, 7.356, 15.605], [6.242, 8.828, 15.605], [6.242, 10.299, 13.524], [0.0, 0.021, 17.736], [0.0, 1.362, 19.793], [2.043, 3.012, 19.851], [2.081, 4.58, 17.737], [0.0, 0.044, 22.103], [0.0, 1.363, 24.413], [2.044, 3.012, 24.358], [2.07, 4.358, 22.105], [8.323, 5.893, 17.737], [0.0, 7.219, 19.796], [2.066, 8.826, 19.857], [1.976, 10.372, 17.737], [0.0, 5.947, 22.104], [0.0, 7.219, 24.413], [2.066, 8.827, 24.353], [2.075, 10.196, 22.104], [4.161, 0.043, 17.738], [4.161, 1.477, 19.923], [6.279, 3.012, 19.851], [6.242, 4.58, 17.737], [4.161, 0.019, 22.105], [4.161, 1.477, 24.287], [6.279, 3.012, 24.358], [6.252, 4.358, 22.105], [4.161, 5.901, 17.736], [4.161, 7.246, 19.792], [6.257, 8.826, 19.857], [6.347, 10.372, 17.737], [4.161, 5.939, 22.104], [4.161, 7.246, 24.415], [6.256, 8.827, 24.353], [6.247, 10.196, 22.104], [0.0, 0.021, 26.47], [0.0, 1.362, 28.528], [2.043, 3.012, 28.585], [2.081, 4.58, 26.472], [0.0, 0.044, 30.838], [0.0, 1.363, 33.148], [2.044, 3.012, 33.093], [2.07, 4.358, 30.839], [8.323, 5.893, 26.471], [0.0, 7.219, 28.53], [2.066, 8.826, 28.591], [1.976, 10.372, 26.472], [0.0, 5.947, 30.839], [0.0, 7.219, 33.147], [2.066, 8.827, 33.087], [2.075, 10.196, 30.839], [4.161, 0.043, 26.472], [4.161, 1.477, 28.657], [6.279, 3.012, 28.585], [6.242, 4.58, 26.472], [4.161, 0.019, 30.839], [4.161, 1.477, 33.021], [6.279, 3.012, 33.093], [6.252, 4.358, 30.839], [4.161, 5.901, 26.47], [4.161, 7.246, 28.526], [6.257, 8.826, 28.591], [6.347, 10.372, 26.472], [4.161, 5.939, 30.838], [4.161, 7.246, 33.15], [6.256, 8.827, 33.087], [6.247, 10.196, 30.839]]}, "superlattice_after_relaxing": {"cell_A": [[8.323, 0.0, 0.0], [0.0, 11.77, 0.0], [0.0, 0.0, 34.114]], "symbols": ["In", "P", "In", "P", "In", "P", "In", "P", "In", "P", "In", "P", "In", "P", "In", "P", "In", "P", "In", "P", "In", "P", "In", "P", "In", "P", "In", "P", "In", "P", "In", "P", "In", "P", "In", "P", "In", "P", "In", "P", "In", "P", "In", "P", "In", "P", "In", "P", "In", "P", "In", "P", "In", "P", "In", "P", "In", "P", "In", "P", "In", "P", "In", "P", "Zn", "Se", "Cd", "Se", "Cd", "Se", "Cd", "Se", "Zn", "Se", "Cd", "Se", "Cd", "Se", "Cd", "Se", "Cd", "Se", "Cd", "Se", "Cd", "Se", "Cd", "Se", "Zn", "Se", "Cd", "Se", "Cd", "Se", "Cd", "Se", "Zn", "Se", "Cd", "Se", "Cd", "Se", "Cd", "Se", "Zn", "Se", "Cd", "Se", "Cd", "Se", "Cd", "Se", "Cd", "Se", "Cd", "Se", "Cd", "Se", "Cd", "Se", "Zn", "Se", "Cd", "Se", "Cd", "Se", "Cd", "Se"], "positions_A": [[0.0, -0.021, 1.16], [-0.0, 1.536, 3.167], [2.08, 3.005, 3.166], [2.08, 4.446, 1.081], [-0.0, 0.053, 5.251], [-0.0, 1.522, 7.337], [2.079, 2.995, 7.328], [2.08, 4.468, 5.252], [0.0, 0.049, 9.423], [-0.0, 1.506, 11.518], [2.081, 2.98, 11.477], [2.08, 4.463, 9.408], [-0.0, 0.049, 13.623], [-0.0, 1.475, 15.742], [2.058, 2.943, 15.553], [2.074, 4.475, 13.538], [-0.0, 5.866, 1.169], [-0.0, 7.421, 3.173], [2.081, 8.887, 3.166], [2.082, 10.331, 1.085], [-0.0, 5.939, 5.251], [-0.0, 7.407, 7.333], [2.08, 8.877, 7.33], [2.081, 10.351, 5.253], [-0.0, 5.936, 9.415], [-0.0, 7.416, 11.489], [2.084, 8.881, 11.485], [2.082, 10.35, 9.407], [-0.0, 5.943, 13.568], [-0.0, 7.319, 15.703], [2.068, 8.769, 15.571], [2.081, 10.341, 13.576], [4.161, -0.018, 1.178], [4.161, 1.539, 3.177], [6.242, 3.005, 3.166], [6.243, 4.446, 1.081], [4.161, 0.052, 5.251], [4.161, 1.527, 7.325], [6.243, 2.995, 7.328], [6.243, 4.468, 5.252], [4.161, 0.049, 9.398], [4.161, 1.508, 11.479], [6.242, 2.98, 11.477], [6.243, 4.463, 9.408], [4.161, 0.05, 13.573], [4.161, 1.556, 15.611], [6.265, 2.943, 15.553], [6.248, 4.475, 13.538], [4.161, 5.867, 1.156], [4.161, 7.418, 3.167], [6.242, 8.887, 3.166], [6.24, 10.331, 1.085], [4.161, 5.939, 5.252], [4.161, 7.405, 7.338], [6.242, 8.877, 7.33], [6.242, 10.351, 5.253], [4.161, 5.935, 9.426], [4.161, 7.403, 11.512], [6.239, 8.881, 11.485], [6.241, 10.35, 9.407], [4.161, 5.939, 13.611], [4.161, 7.349, 15.737], [6.254, 8.769, 15.571], [6.242, 10.341, 13.576], [-0.0, 0.075, 17.612], [-0.0, 1.311, 19.749], [2.048, 2.961, 19.793], [2.082, 4.553, 17.674], [0.0, -0.005, 22.053], [0.0, 1.316, 24.356], [2.048, 2.962, 24.308], [2.069, 4.303, 22.05], [8.323, 5.946, 17.587], [0.0, 7.149, 19.74], [2.063, 8.764, 19.816], [1.97, 10.344, 17.7], [0.0, 5.893, 22.057], [0.0, 7.169, 24.363], [2.065, 8.78, 24.306], [2.074, 10.145, 22.054], [4.161, 0.071, 17.624], [4.161, 1.414, 19.88], [6.274, 2.961, 19.793], [6.241, 4.554, 17.674], [4.161, -0.033, 22.067], [4.161, 1.42, 24.254], [6.275, 2.962, 24.308], [6.253, 4.303, 22.05], [4.161, 5.957, 17.609], [4.161, 7.184, 19.75], [6.26, 8.764, 19.816], [6.352, 10.344, 17.7], [4.161, 5.879, 22.057], [4.161, 7.2, 24.358], [6.258, 8.78, 24.306], [6.249, 10.145, 22.054], [0.0, -0.022, 26.409], [0.0, 1.33, 28.452], [2.051, 2.969, 28.546], [2.084, 4.53, 26.423], [0.0, -0.028, 30.726], [0.0, 1.355, 33.0], [2.073, 3.005, 33.141], [2.075, 4.276, 30.824], [8.323, 5.844, 26.42], [0.0, 7.151, 28.489], [2.062, 8.767, 28.545], [1.973, 10.321, 26.428], [-0.0, 5.864, 30.791], [-0.0, 7.269, 33.034], [2.083, 8.904, 33.135], [2.075, 10.136, 30.791], [4.161, -0.004, 26.447], [4.161, 1.424, 28.637], [6.272, 2.969, 28.546], [6.239, 4.53, 26.423], [4.161, -0.049, 30.812], [4.161, 1.372, 33.046], [6.25, 3.005, 33.14], [6.248, 4.276, 30.824], [4.161, 5.862, 26.409], [4.161, 7.194, 28.463], [6.26, 8.767, 28.545], [6.35, 10.321, 26.428], [4.161, 5.857, 30.749], [4.161, 7.258, 33.009], [6.239, 8.904, 33.135], [6.248, 10.136, 30.791]]}, "run_times": ["r²SCAN+rVV10 relaxation of a strained layer in VASP, 2 runs (4 to 32 atoms): 53 to 1,490 s each on 16 vCPUs (AMD EPYC, Intel Xeon).", "r²SCAN and HSE06 levels of a strained layer in VASP, 2 runs (4 to 32 atoms): 90 to 3,008 s each on 16 vCPUs (AMD EPYC, Intel Xeon).", "r²SCAN levels of a strained layer, without and with spin–orbit coupling, in VASP, 2 runs (4 to 32 atoms): 52 to 1,083 s each on 16 vCPUs (AMD EPYC, Intel Xeon).", "r²SCAN relaxation of the superlattice in VASP (128 atoms): 3,121 s on 60 vCPUs (AMD EPYC)."]}